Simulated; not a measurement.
{"formula": "K3YPu2Se6", "space_group": "C2/m", "property": "electric field gradients and quadrupole couplings", "method": {"name": "r²SCAN+rVV10", "program": "dft", "known_error": "In our tests on 74 crystals, none a known magnet or with a U, 83 quadrupole couplings lay typically 10% from the measured ones, but small ones can be far off, and in four salts with nearly degenerate d orbitals Fe's Mössbauer splittings were mostly 1.6 to 3 times too large."}, "notes": ["The gradients are for atoms at rest. Vzz is the tensor's principal value of largest size. A coupling is the size of eQVzz/h, for the isotope's tabulated quadrupole moment Q (Stone, IAEA, INDC(NDS)-0833, 2021). A site's number counts its element's sites in the structure's order.", "Spin–orbit coupling is left out, which can move the gradients at and beside Pu. In our tests it moved some heavy elements' by next to nothing, and Bi's in Bi₂Se₃ by over half.", "The remaining notes are on the crystal's structure and ground state.", "A partly filled 5f shell has several states in r²SCAN, and a calculation can end in one that is up to 0.1 eV per atom above the lowest, with another gap and another ranking of the magnetic orders.", "r²SCAN puts the filled 5f levels of plutonium too high and the empty ones too low, so the real gap may be much wider than r²SCAN's.", "With spin–orbit coupling a gap in r²SCAN+rVV10 is usually too narrow, so it needn't be nearer the real one than the gap without.", "r²SCAN+rVV10 can choose the wrong magnetic order, or give one to a crystal that really has none."], "caution": "Some of these results are doubtful; see the notes after them.", "values": {"sites": {"K1": {"Vzz_1e21_V_per_m2": -1.28, "asymmetry": 0.04, "Vzz_axis": "at 45° to its shortest bond (to Se)", "isotope": "39K", "quadrupole_coupling_size_MHz": 1.87, "highest_NQR_line_MHz": 0.934}, "K2": {"Vzz_1e21_V_per_m2": -1.26, "asymmetry": 0.06, "isotope": "39K", "quadrupole_coupling_size_MHz": 1.84, "highest_NQR_line_MHz": 0.921}, "Y": {"Vzz_1e21_V_per_m2": 1.22, "asymmetry": 0.04}, "Pu": {"Vzz_1e21_V_per_m2": null}, "Se1": {"Vzz_1e21_V_per_m2": 1.67, "asymmetry": 0.96}, "Se2": {"Vzz_1e21_V_per_m2": -2.03, "asymmetry": 0.64}}}, "structure": {"cell": {"a": 7.375, "b": 12.78, "c": 7.912, "beta": 108.07}, "sites": [["K", "2a", 0, 0, 0], ["K", "4g", 0, 0.3323, 0], ["Y", "2d", 0, 0.5, 0.5], ["Pu", "4h", 0, 0.1666, 0.5], ["Se", "4i", 0.2417, 0, 0.7095], ["Se", "8j", 0.2339, 0.336, 0.7094]], "relaxed_in": "r²SCAN+rVV10", "starting_structure": "a calculated one from the Alexandria database"}, "ground_state": {"method": "r²SCAN+rVV10", "program": "dft", "energy_above_hull_meV_per_atom": 1, "magnetic_order": "antiferromagnetic"}, "notes_on_the_results": {"notes": ["In 10²¹ V/m², Vzz comes out as +10.5 (asymmetry 0.61) at Pu. That isn't given as a value, since the f shell may be partly filled, and this calculation can't be relied on for which of its orbitals are filled.", "The gradients are those of the magnetic state, whose order, uneven filling of the orbitals or slight distortion can give a site a gradient or an asymmetry that the structure's symmetry forbids. Where it makes a site's atoms differ, the largest is given. Vzz runs from +0.98 to +1.67 at Se1 and from −2.03 to −0.69 at Se2. An NQR line leaves out the hyperfine field of that order, which would split it.", "Where the asymmetry is near 1, Vzz's sign and axis say little.", "The remaining notes are on the crystal's structure and ground state.", "The ground state's moments on plutonium are the spins alone, without the orbital moments that spin–orbit coupling brings. The real moments on plutonium, and their order, may be quite different, or they may vanish.", "In its magnetic order, a distortion shifts atoms by up to 0.01 Å, which is averaged out in the structure that is given.", "The ground state's band edges weren't searched for again with spin–orbit coupling, so its gap with that may be too wide."]}, "run_times": {"this_property": ["r²SCAN+rVV10 single point with electric field gradients (48 atoms, 48 k-points, spin-polarised): 6.2 min on 16 vCPUs (Intel Xeon)."]}}